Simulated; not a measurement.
{"formula": "Nb2Pd3Se8", "space_group": "Pbam", "property": "point defect", "of": {"defect": "F on Se's site", "site": ["Se", "4h", 0.0672, 0.3756, 0.5]}, "method": {"name": "r²SCAN supercell at one k-point, searched from several starting structures in PBEsol, corrected for its size, and set against HSE06's band edges", "program": "VASP 6.6.1, with our DFT code for the band edges and the permittivity, and pydefect 0.10.1 for the correction"}, "notes": ["F₂ is taken as no richer than at 1000 K and 1 bar, and all else is at 0 K."], "caution": "Some of these results are doubtful; see the notes after them.", "structure": {"cell": {"a": 11.029, "b": 15.384, "c": 3.592}, "sites": [["Pd", "2a", 0, 0, 0], ["Pd", "4g", 0.1398, 0.2776, 0], ["Nb", "4h", 0.2, 0.8776, 0.5], ["Se", "4g", 0.0316, 0.8427, 0], ["Se", "4g", 0.2227, 0.0011, 0], ["Se", "4h", 0.0672, 0.3756, 0.5], ["Se", "4h", 0.2341, 0.7131, 0.5]], "relaxed_in": "r²SCAN", "starting_structure": "a calculated one from the Materials Project"}, "values": {"host_band_gap_eV": 1.01, "stable_charges": [1, 0, -1], "transition_levels": [{"charges": "+1/0", "above_valence_band_eV": 0.67, "below_conduction_band_eV": 0.34}, {"charges": "0/-1", "above_valence_band_eV": 0.99, "below_conduction_band_eV": 0.01}], "formation_energy_with_fermi_level_at_valence_band_top_eV": {"+1": 0.85, "0": 1.52, "-1": 2.52}, "formation_energy_with_fermi_level_in_mid_gap_eV": 1.36, "growth_for_these_energies": {"favours_the_defect": "most", "chemical_potentials_from_elements_at_0_K_eV": {"F": -3.7, "Se": -0.74}, "in_equilibrium_with": ["solid NbF₅ from the Materials Project", "solid NbPd₈ from OQMD", "solid NbSe₂ from the Materials Project"]}, "unpaired_electrons": {"+1": 0, "0": 1, "-1": 0}, "capture_of_a_carrier": {"charge_before": 0, "captures": "hole", "zero_phonon_line_eV": 0.67, "relaxation_energy_eV": 0.12, "mean_phonon_energy_meV": 22, "huang_rhys_factor": 5.5, "classical_barrier_to_nonradiative_capture_eV": 0.6, "emission_peak_if_radiative_eV": 0.54, "emission_width_at_300_K_eV": 0.19}}, "ground_state": {"method": "r²SCAN", "program": "our DFT code", "energy_above_hull_meV_per_atom": 0, "magnetic_order": "none"}, "notes_on_the_results": {"notes": ["Charges from +1 to −1 were calculated, in a supercell of 78 atoms whose images lie 10.8 Å apart. There, at one mean-value k-point, away from Γ, VASP relaxed 13 defect structures with PBEsol, and then, with r²SCAN, the best at each charge that the defect held. A relaxation stops, often at its first step in the second functional, once it is predicted to gain under 4 meV more in the first or 8 meV in the second, and that gain is counted. One that runs out of steps may have up to 50 meV left. The size correction (after Kumagai and Oba) uses a static permittivity of 12.9 to 19.2 by axis. Of three sites it is on the one that is lowest at a charge of +1, by 0.03 and 0.28 eV in PBEsol. Its other charges were started only there, and on another site its levels may differ. Of the four sites that Se has, only three were calculated.", "Aligned by the mean electrostatic potential, HSE06's valence-band top lies 0.25 eV below r²SCAN's, and its conduction-band bottom 0.05 eV above r²SCAN's, whose gap is 0.70 eV with the supercell's settings. Unless it is said below, a deep level stays put while those edges move, so its depth changes by that edge's shift.", "At a charge of +1, it has 1 Nb at 2.10 Å and 2 Pd at 2.34 Å, where Se had 2 Pd at 2.48 Å and 1 Nb at 2.57 Å, and lies 0.5 Å off the site. At a charge of 0, with one unpaired electron and 44% of the atoms' spin on two Pd, it has 1 Nb at 2.07 Å and 2 Pd at 2.43 to 2.47 Å, where Se had 2 Pd at 2.48 Å and 1 Nb at 2.57 Å, and lies 0.5 Å off the site. At a charge of −1, it has 1 Nb at 2.05 Å and 2 Pd at 2.48 to 2.65 Å, where Se had 2 Pd at 2.48 Å and 1 Nb at 2.57 Å, and lies 0.5 Å off the site.", "At a charge of 0 the defect can capture a hole from the valence-band top, which frees 0.67 eV. The atoms then move, by 1.8 amu^½ Å in mass-weighted distance, and give 0.12 eV to phonons, so the emission peaks at 0.54 eV. By the forces that set off that motion, the phonons' mean energy is 22 meV, and so the Huang–Rhys factor is 5.5. That makes the band 0.12 eV wide at half its height in the cold, and 0.19 eV at 300 K. The two states' parabolas cross 0.60 eV up, which is the classical barrier to capture without light. Any error in HSE06's gap passes into these energies. Stiff modes rule the phonons' mean energy, so the Huang–Rhys factor is a lower bound. In our tests in GaN, this method's emission peaks were 0.15 to 0.9 eV too low.", "These further numbers aren't settled. At a charge of 0 the search for a trapped electron found one that is bound by 0.45 eV, but only 20% of it lies on its leading atom. The distortion that traps the electron costs 0.10 eV, so that its light would peak at 0.46 eV.", "The level (0/−1) lies inside r²SCAN's own conduction band, and would leave the gap if it moved with that edge to HSE06's. The level (0/−1) lies so near the conduction-band bottom that the charge −1 may not be stable. Only the nearest neighbours are listed, so longer bonds may be left out.", "The remaining notes are on the crystal's structure and ground state.", "At its size, the gap in r²SCAN is typically 20 to 40% too narrow, by our tests, and can be under half the real one."], "on_the_method": {"known_error": "Twenty donors' levels were 0.15 eV from measured ones on average, but the seven deeper than 0.1 eV were 0.4 off and the worst 1.4; formation energies were 0.5 eV off for Schottky and Frenkel pairs, nearly all in halides, and a like calculation of neutral oxygen vacancies was 0.8 eV off."}}, "run_times": {"this_property": ["Our DFT code, r²SCAN single point (26 atoms, 20 k-points): 37 s on 4 vCPUs (Intel Xeon).", "Our DFT code, HSE06 single point with band energies (26 atoms, 24 k-points, bands at 4 k-points): 7.4 min on 32 vCPUs (Intel Xeon).", "Our DFT code, HSE06 single point (26 atoms, 24 k-points): 7.0 min on 32 vCPUs (Intel Xeon).", "Our DFT code, r²SCAN single point with band energies (26 atoms, 32 k-points, bands at 4 k-points): 84 s on 4 vCPUs (Intel Xeon).", "Our DFT code, r²SCAN DFPT Γ-point phonons, permittivity and Born charges with their ground state (26 atoms, 72 k-points, further k-points of its own for the field's response): 11 min on 16 vCPUs (Intel Xeon).", "pydefect, finite-size charge corrections, 21 runs: 2 to 3 s each on 4 vCPUs (AMD EPYC), summing to 44 s.", "Its runs, timed or not, include those on the perfect crystal, and any on an element, but not those behind its hull of competing phases."]}}